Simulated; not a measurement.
{"formula": "TlAgHfCl6", "space_group": "P-31c", "property": "phonon spectrum", "method": {"name": "harmonic phonons by finite displacements in r²SCAN+rVV10", "program": "Our DFT code for the forces and phonopy 4.13 for the interpolation, with our own scripts for the force constants and sums", "known_error": "In our tests of r²SCAN, 11 of 136 crystals with a measured structure had an imaginary mode, and in 7 crystals whose lowest mode was at 20i to 73i cm⁻¹, VASP's lay within 9 cm⁻¹ of it."}, "notes": ["The force constants are from frozen waves at 4 distinct wavevectors, on a superlattice that is at least 13 Å across.", "The LO–TO splitting is from Born charges and ε∞ found by perturbation theory in our DFT code with r²SCAN.", "The zone's boundary is listed only where a wave doubles the cell.", "The dispersion's lines are in the reciprocal axes of the conventional cell, and run from Γ up to the wave that doubles the primitive cell. A point with * is interpolated, which is least sure for the lowest branches, and can make a real mode imaginary. At ζ = 0 the longitudinal modes have their shift for that direction.", "A negative frequency is an imaginary one.", "The vibrations are calculated without spin–orbit coupling, which can shift them with such heavy atoms.", "The remaining notes are on the crystal's structure and ground state.", "r²SCAN+rVV10 puts Cu's and Ag's filled d levels too high, so such a compound's gap is typically 1 to 2 eV too narrow, and can close.", "With spin–orbit coupling a gap in r²SCAN+rVV10 is usually too narrow, so it needn't be nearer the real one than the gap without."], "caution": "Some of these results are doubtful; see the notes after them.", "values": {"has_imaginary_modes": true, "most_imaginary_frequency_cm-1": -25, "most_imaginary_at": "Γ", "highest_frequency_cm-1": 325, "optical_frequencies_at_gamma_cm-1": [-25, 21, 25, 25, 31, 31, 33, 39, 40, 40, 43, 45, 45, 50, 50, 82, 82, 87, 87, 91, 91, 91, 91, 92, 93, 96, 98, 130, 130, 136, 136, 150, 164, 182, 182, 184, 184, 199, 199, 241, 241, 252, 252, 259, 261, 261, 274, 274, 305, 324, 325], "frequencies_at_zone_boundary_cm-1": {"M": [-20, -17, -17, 16, 17, 21, 26, 26, 34, 34, 35, 40, 47, 49, 50, 59, 60, 68, 74, 76, 81, 82, 87, 89, 91, 91, 99, 100, 102, 105, 134, 141, 141, 143, 146, 150, 182, 183, 187, 189, 201, 202, 245, 246, 258, 258, 259, 265, 267, 278, 280, 298, 323, 324], "L": [-13, -13, -4, -4, 14, 14, 24, 24, 33, 33, 41, 41, 46, 46, 55, 55, 64, 64, 75, 75, 84, 84, 89, 89, 89, 89, 100, 100, 103, 103, 136, 136, 143, 143, 148, 148, 182, 182, 188, 188, 202, 202, 248, 248, 254, 254, 260, 260, 273, 273, 292, 292, 324, 324], "A": [-3, -3, 17, 17, 17, 17, 23, 23, 38, 38, 38, 38, 44, 44, 46, 46, 46, 46, 84, 84, 84, 84, 91, 91, 91, 91, 95, 95, 98, 98, 133, 133, 133, 133, 164, 164, 183, 183, 183, 183, 199, 199, 245, 245, 245, 245, 269, 269, 269, 269, 304, 304, 324, 324]}, "dispersion_cm-1": {"(ζ, 0, 0)": {"ζ = 0": [-25, 0, 0, 0, 21, 25, 29, 31, 31, 33, 39, 39, 39, 43, 45, 45, 50, 53, 81, 86, 87, 87, 91, 91, 91, 92, 93, 94, 96, 98, 130, 136, 136, 140, 150, 164, 182, 184, 184, 196, 199, 199, 241, 247, 252, 252, 259, 261, 274, 274, 301, 305, 324, 325], "ζ = 1/4*": [-24, -9, -4, 15, 21, 22, 24, 28, 31, 36, 41, 41, 45, 45, 46, 49, 54, 59, 81, 82, 83, 84, 88, 91, 91, 95, 97, 98, 99, 99, 135, 135, 138, 140, 149, 158, 182, 184, 185, 192, 200, 201, 244, 248, 252, 252, 259, 265, 271, 278, 292, 299, 323, 325], "ζ = 1/2": [-20, -17, -17, 16, 17, 21, 26, 26, 34, 34, 35, 40, 47, 49, 50, 59, 60, 68, 74, 76, 81, 82, 87, 89, 91, 91, 99, 100, 102, 105, 134, 141, 141, 143, 146, 150, 182, 183, 187, 189, 201, 202, 245, 246, 258, 258, 259, 265, 267, 278, 280, 298, 323, 324]}, "(ζ, ζ, 0)": {"ζ = 0": [-25, 0, 0, 0, 21, 25, 29, 31, 31, 33, 39, 39, 39, 43, 45, 45, 50, 53, 81, 86, 87, 87, 91, 91, 91, 92, 93, 94, 96, 98, 130, 136, 136, 140, 150, 164, 182, 184, 184, 196, 199, 199, 241, 247, 252, 252, 259, 261, 274, 274, 301, 305, 324, 325], "ζ = 1/3*": [-13, -13, 13, 19, 19, 21, 24, 24, 30, 30, 33, 38, 44, 54, 56, 56, 64, 64, 77, 77, 82, 82, 82, 84, 92, 92, 100, 100, 106, 108, 134, 140, 142, 142, 148, 148, 180, 182, 188, 188, 202, 202, 248, 250, 252, 252, 260, 260, 278, 284, 284, 285, 324, 324], "ζ = 1/2": [-20, -17, -17, 16, 17, 21, 26, 26, 34, 34, 35, 40, 47, 49, 50, 59, 60, 68, 74, 76, 81, 82, 87, 89, 91, 91, 99, 100, 102, 105, 134, 141, 141, 143, 146, 150, 182, 183, 187, 189, 201, 202, 245, 246, 258, 258, 259, 265, 267, 278, 280, 298, 323, 324]}, "(0, 0, ζ)": {"ζ = 0": [-21, 0, 0, 0, 21, 25, 25, 31, 31, 33, 39, 39, 43, 44, 45, 45, 50, 50, 81, 81, 87, 87, 91, 91, 91, 91, 92, 96, 98, 98, 130, 130, 136, 136, 164, 164, 182, 182, 184, 184, 199, 199, 241, 241, 252, 252, 261, 261, 274, 274, 304, 305, 324, 325], "ζ = 1/4*": [-18, 9, 9, 12, 18, 23, 23, 30, 33, 33, 41, 41, 43, 43, 43, 44, 49, 49, 82, 82, 86, 86, 91, 91, 91, 91, 93, 97, 97, 98, 131, 131, 135, 135, 164, 164, 183, 183, 184, 184, 199, 199, 242, 242, 249, 249, 264, 264, 272, 272, 304, 305, 324, 325], "ζ = 1/2": [-3, -3, 17, 17, 17, 17, 23, 23, 38, 38, 38, 38, 44, 44, 46, 46, 46, 46, 84, 84, 84, 84, 91, 91, 91, 91, 95, 95, 98, 98, 133, 133, 133, 133, 164, 164, 183, 183, 183, 183, 199, 199, 245, 245, 245, 245, 269, 269, 269, 269, 304, 304, 324, 324]}}, "density_of_states": {"bin_width_cm-1": 20, "percent_of_modes": [6, 11, 10, 5, 16, 4, 5, 6, 0, 8, 3, 0, 8, 7, 4, 0, 4], "percent_imaginary": 4.2}, "mean_frequency_cm-1": null, "zero_point_energy_meV_per_atom": null, "vibrational_entropy_J_per_K_mol_atoms": null, "isochoric_heat_capacity_J_per_K_mol_atoms": null}, "structure": {"cell": {"a": 6.877, "c": 12.821}, "sites": [["Tl", "2b", 0, 0, 0], ["Ag", "2c", "1/3", "2/3", 0.25], ["Hf", "2d", "2/3", "1/3", 0.25], ["Cl", "12i", 0.0308, 0.3912, 0.6378]], "relaxed_in": "r²SCAN+rVV10", "starting_structure": "a calculated one from the Alexandria database"}, "ground_state": {"method": "r²SCAN+rVV10", "program": "our DFT code", "energy_above_hull_meV_per_atom": 46, "magnetic_order": "none"}, "notes_on_the_results": {"notes": ["There are imaginary modes at 4 of the 4 wavevectors that were calculated. The lowest calculated mode is 25i cm⁻¹ at Γ. It has 53% of its kinetic energy on Cl, 21% on Tl, 14% on Ag and 12% on Hf. Cl moves furthest. So the crystal would probably distort at 0 K, unless zero-point motion prevents it. Heat can make such a structure stable, which harmonic phonons can't show.", "The optical frequencies at Γ are without the shift of the longitudinal modes, which takes none above the highest.", "The sums over the modes don't count as values, since they need every mode to be real. With every imaginary mode, which is 4.2% of all, taken as a real one of the same size, the sums over the zone give a mean frequency of 129 cm⁻¹, a zero-point energy of 24.0 meV per atom, and at 298 K an entropy of 46.6 and a heat capacity of 23.8 J/(K·mol of atoms). The lowest gap in the spectrum runs from 109 to 130 cm⁻¹."]}, "run_times": {"this_property": ["Our DFT code, r²SCAN+rVV10 single point (18 atoms, 4×4×4 k-mesh): 40 s on 4 vCPUs (Intel Xeon).", "Our DFT code, r²SCAN+rVV10 single point, 47 runs: from 12 s (18 atoms, 4×4×4 k-mesh) to 3.5 min (36 atoms, 32 k-points) on 16 vCPUs, summing to 51 min.", "Our DFT code, r²SCAN DFPT permittivity and Born charges with their ground state (18 atoms, 32 k-points, further k-points of its own for the field's response): 21 s on 16 vCPUs (Intel Xeon).", "phonopy, phonon spectrum and thermal properties from given force constants (18 atoms): 6 s on 4 vCPUs (AMD EPYC).", "phonopy, phonon density of states from given force constants (18 atoms): 3 s on 4 vCPUs (AMD EPYC).", "phonopy, phonon dispersion from given force constants (18 atoms): 2 s on 4 vCPUs (AMD EPYC).", "Together these used 14 vCPU-hours."]}}